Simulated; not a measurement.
{"material": "amorphous As₄₉Ge₂₁Te₂₀S₁₀", "nominal_atomic_percent": {"As": 49.0, "Ge": 21.0, "S": 10.0, "Te": 20.0}, "how_its_cells_were_made": "A learned potential (a NEP) cooled 6 melts of about 100 atoms (starting temperature 1200 K) at 0.7 K/ps, under 0.3 GPa, and another, PET-MAD, annealed them. VASP, in r²SCAN+rVV10 without spin, then relaxed each glass's atoms and volume at 0 K. The melts were cooled under a load, which was chosen to bring six trial glasses near their measured densities. So fast a quench leaves more disorder than a real glass has, and the composition may really crystallise or unmix.", "cell": "Number 4 of 6. One cell's values scatter about the glass's.", "atoms_in_the_cell": {"As": 50, "Ge": 21, "S": 10, "Te": 20}, "structure": {"method": "A learned potential's quench, last relaxed in r²SCAN+rVV10 by our DFT code.", "cubic_cell_side_angstrom": 13.972, "positions_angstrom": {"As": [[10.84, 5.04, 6.12], [8.11, 2.46, 5.93], [13.83, 6.54, 7.58], [7.3, 7.43, 6.9], [10.14, 3.19, 4.61], [5.43, 13.62, 11.63], [0.82, 0.12, 6.77], [7.25, 10.55, 7.0], [5.54, 7.3, 5.14], [10.36, 3.77, 9.69], [11.75, 3.8, 11.7], [0.19, 4.25, 8.53], [4.95, 5.54, 1.74], [2.8, 6.35, 9.49], [10.06, 12.33, 8.44], [3.98, 12.44, 7.06], [2.57, 5.72, 13.46], [9.3, 4.46, 2.68], [5.2, 6.85, 9.36], [1.07, 5.84, 1.46], [12.71, 2.25, 2.15], [7.85, 11.21, 11.79], [1.91, 12.48, 8.35], [1.39, 2.19, 13.3], [6.38, 12.07, 9.96], [3.76, 1.01, 10.46], [0.75, 10.34, 7.83], [6.71, 5.78, 3.5], [13.71, 5.06, 10.84], [11.54, 11.64, 5.38], [9.29, 7.77, 5.45], [5.28, 10.17, 13.67], [8.54, 10.06, 4.94], [2.99, 6.39, 2.99], [2.1, 8.56, 10.35], [1.49, 11.53, 4.29], [7.8, 12.99, 7.44], [3.87, 1.85, 13.64], [0.12, 12.88, 2.51], [1.84, 4.06, 11.77], [2.71, 13.52, 5.17], [10.72, 13.67, 0.22], [13.86, 11.89, 6.08], [12.98, 0.54, 0.42], [5.73, 4.5, 8.65], [7.93, 5.14, 7.65], [9.34, 6.01, 9.52], [8.43, 9.1, 10.67], [13.55, 0.78, 3.97], [13.14, 9.1, 2.26]], "Ge": [[13.47, 8.0, 10.59], [10.81, 5.95, 12.71], [13.08, 5.88, 5.23], [7.01, 1.64, 0.67], [11.91, 3.57, 7.76], [11.51, 5.78, 2.57], [7.76, 5.53, 11.45], [1.67, 13.65, 10.53], [9.64, 12.69, 10.85], [12.28, 11.29, 3.06], [4.11, 11.53, 11.97], [6.58, 9.17, 3.77], [9.18, 10.04, 8.48], [4.34, 3.12, 1.74], [11.25, 0.15, 4.96], [6.2, 3.55, 4.58], [0.86, 3.34, 1.48], [2.57, 4.44, 4.44], [5.46, 12.19, 1.17], [1.89, 7.99, 12.72], [8.63, 1.8, 9.37]], "S": [[13.71, 8.5, 12.91], [12.22, 5.41, 0.42], [0.42, 4.0, 4.97], [4.66, 10.59, 9.94], [2.47, 2.59, 2.98], [8.72, 5.38, 13.43], [5.84, 1.92, 2.96], [9.21, 0.84, 11.42], [4.19, 3.59, 5.77], [7.36, 13.32, 0.76]], "Te": [[10.57, 8.75, 12.17], [2.38, 6.9, 6.94], [12.78, 10.55, 9.52], [1.54, 11.75, 12.25], [6.6, 3.24, 10.76], [5.58, 6.84, 11.93], [13.66, 1.19, 10.36], [10.96, 8.53, 7.37], [4.31, 0.95, 7.92], [11.71, 12.01, 12.3], [11.53, 0.97, 7.5], [3.0, 9.35, 0.8], [8.39, 0.01, 4.9], [7.36, 8.22, 1.54], [9.99, 11.96, 2.1], [10.58, 8.27, 2.2], [5.2, 11.43, 3.67], [0.08, 8.3, 4.58], [3.34, 13.7, 1.12], [9.58, 2.29, 1.18]]}}, "density": {"method": "The volume that VASP's r²SCAN+rVV10 gave after the learned potential's quench.", "known_error": "It was about 4% under the measured density in 32 chalcogenide glasses and films.", "g_per_cm3": 4.96}, "thermal_conductivity": {"method": "Calculated by the harmonic theory of Allen and Feldman, in r²SCAN+rVV10 without spin, by our plane-wave PAW DFT code. That relaxed the cell's atoms again at its volume, to 0.003 eV/Å, and found its force constants by perturbation theory, at 300 eV and Γ. They were interpolated to 4×4×4 wavevectors, with the long-ranged forces of the Born charges. A mode's diffusivity sums its couplings to the others by the heat flux, and we gave that sum's delta function a Gaussian's standard deviation of 0.43 meV, which is four spacings of the lower half of the modes. The modes have Bose–Einstein statistics, and the structure is frozen at every temperature. Anharmonicity, the long free paths of sound waves, any electrons' heat and a film's interfaces are left out.", "known_error": "It usually reads low, and it failed its check on changes. For about 35 chalcogenide glasses and films at room temperature, it gave a median of about 0.75 of the measured value, and 0.6 to 1.15 for eight in ten. Most bulk selenides read about 0.7, as did Ge₂Sb₂Te₅, the best-measured film, while one laboratory's films and two Te-rich glasses mostly read high. It followed the changes among bulk Ge–Ga–Se glasses, but among like tellurides it did worse than assuming none. Other temperatures are unchecked, and many such glasses soften or crystallise below 600 K.", "at_300_k_w_per_m_k": 0.173, "along_x_y_and_z_at_300_k_w_per_m_k": [0.177, 0.168, 0.174], "by_temperature_w_per_m_k": {"100 K": 0.157, "150 K": 0.166, "200 K": 0.17, "250 K": 0.172, "300 K": 0.173, "400 K": 0.174, "500 K": 0.175, "600 K": 0.175}}, "dielectric_response": {"method": "Perturbation theory in r²SCAN+rVV10 by our DFT code, on one shifted k-point, with the ions' part from the harmonic modes at Γ. One soft mode can dominate that part in a cell.", "known_error": "These weren't checked against measurements, and defect levels in a quenched cell's gap can inflate them. In 99 chalcogenide cells the electronic constant was a median 6% above that of a method in VASP, and the static one 9%. In this cell, the program warned that the k-points may be too few for this response.", "electronic_dielectric_constant": 17.1, "static_dielectric_constant": 27.0, "mean_born_charges_e": {"As": 0.04, "Ge": 2.18, "S": -2.35, "Te": -1.21}}, "run_times": ["r²SCAN+rVV10 relaxation, perturbation theory with a field and Allen–Feldman sums in our DFT code (101 atoms): 1,028 s on 16 vCPUs (AMD EPYC)."]}